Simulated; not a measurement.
{"formula": "Tl2U3Se6", "space_group": "C2/m", "property": "magnetic ground state among collinear orders", "method": {"name": "r²SCAN+rVV10", "program": "dft", "known_error": "On compounds of Ce, Yb and the actinides in our tests, it told rightly whether a magnet has a net moment or is an antiferromagnet in 29 of 41, and gave moments to 30 of 43 that have no magnetic order. Its competing phases and elements may have used any of our builds. Put on one zero, their energies agreed within 0.13 meV per atom in nine of ten, but about one magnetic run in fifty ended in another state."}, "notes": ["The moments are spins alone, and a site's is that within a sphere whose radius is about 0.4 of its atom's shortest bond.", "A label such as U1 counts that element's sites, in the structure's order.", "The values with spin–orbit coupling rest on a further run, with no atom moved and the spins started along c. All the others leave it out. A small change in an actinide's spin doesn't show that the coupling matters little.", "A partly filled 5f shell has several states in r²SCAN, and a calculation can end in one that is up to 0.1 eV per atom above the lowest, with another gap and another ranking of the magnetic orders.", "The moments on uranium are the spins alone, without the orbital moment, which opposes the spin and is usually as large or larger. The real moments on uranium, and their order, may be quite different, or they may vanish.", "r²SCAN puts the filled 5f levels of uranium too high and the empty ones too low, which can close a gap.", "r²SCAN+rVV10 can give a metal moments that are too large, or that the real one lacks, and can choose the wrong order."], "caution": "Some of these results are doubtful; see the notes after them.", "structure": {"cell": {"a": 7.222, "b": 12.488, "c": 8.118, "beta": 107.31}, "sites": [["Tl", "4g", 0, 0.1668, 0], ["U", "2c", 0, 0, 0.5], ["U", "4h", 0, 0.3335, 0.5], ["Se", "4i", 0.2635, 0, 0.2896], ["Se", "8j", 0.236, 0.1667, 0.7097]], "relaxed_in": "r²SCAN+rVV10", "starting_structure": "a calculated one from the Alexandria database"}, "values": {"magnetic_order": "antiferromagnetic", "kind_of_order_is_decided_in_this_method": false, "net_moment_μB_per_formula_unit": 0.0, "site_moments_μB": {"U1": [2.41, -2.41], "U2": [2.41, -2.41], "Se1": [0.05, -0.05], "Se2": [0.05, -0.05]}, "with_spin_orbit": {"sizes_of_spin_moments_μB": {"U": 2.29}}, "without_it_on_the_same_k_points": {"sizes_of_spin_moments_μB": {"U": 2.41}}, "list_of_orders": [{"order": "parallel spins with another filling of the orbitals", "energy_meV_per_magnetic_atom": -9.7}, {"order": "the ground state's order (spins opposed in none of the U2–U2 pairs at 4.16 Å, none of the U1–U2 pairs at 4.16 Å and all of the U1–U1 pairs at 8.13 Å)", "energy_meV_per_magnetic_atom": -9.4}, {"order": "parallel spins", "energy_meV_per_magnetic_atom": 0}, {"order": "spins opposed in all of the U2–U2 pairs at 4.16 Å, half of the U1–U2 pairs at 4.16 Å and none of the U1–U1 pairs at 8.13 Å", "energy_meV_per_magnetic_atom": 80}]}, "ground_state": {"method": "r²SCAN+rVV10", "program": "dft", "energy_above_hull_meV_per_atom": 35}, "notes_on_the_results": {"notes": ["By their coarse meshes of k-points, the list's energies can be several meV off.", "The magnetic order is undecided, since the lowest states are too close to rank with confidence. One of them has a net moment of 8.0 μB per formula unit, and the values are for another. Spins are parallel out to 7.22 Å, and opposed in all of the U1–U2 pairs at 8.11 Å and in all of the U2–U2 pairs at 8.12 Å. The spins form alternating (001) layers, 7.8 Å apart.", "This is the lowest state found from 16 collinear starts. The list's distances and energies, per U, are from rougher runs with fewer k-points, on the structure relaxed from parallel spins. With the two compared states relaxed and with the full k-points, this state lies 0.6 meV per U below the state that is the list's zero. The list leaves out further states, from −1.5 up.", "Spin–orbit coupling takes the ground state's density of states at the Fermi level from 0.49 to 0.35 per eV per atom."]}}